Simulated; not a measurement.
{"formula": "CrHfN", "space_group": "P4/nmm", "property": "relaxed structure and formation energy", "method": {"name": "r²SCAN", "program": "dft", "known_error": "On magnetic metals in our tests, it missed measured formation enthalpies by 0.08 eV per atom and volumes by 2% on average. Its competing phases and elements may have used any of our builds. Put on one zero, their energies agreed within 0.13 meV per atom in nine of ten, but about one magnetic run in fifty ended in another state."}, "notes": ["A learned potential took the relaxation's first steps, and DFT finished it. No distortion of lower symmetry was looked for, except any that an order of spins or orbitals brings, so the crystal may be unstable against one.", "The values with spin–orbit coupling rest on a further run, with no atom moved and the spins started along c. All the others leave it out.", "The hull is built from a list of measured and predicted phases of these elements, in the same method. Most of those were relaxed by a learned potential and then loosely by DFT, which in a few left the potential's cell as it was.", "In our tests the cohesive energies of 22 transition metals missed by 0.4 eV per atom on average, and a compound carries its elements' errors in proportion.", "The states at the Fermi level are averaged over about 0.1 eV.", "Our list of phases has no other structure of this formula, so none was compared.", "r²SCAN can give a metal moments that are too large, or that the real one lacks, and can choose the wrong order.", "r²SCAN puts the magnetic metals Cr, Fe and Co too low in energy beside many of their compounds, so this crystal's energy above the hull may be too high."], "values": {"formation_energy_eV_per_atom": -1.211, "energy_above_hull_meV_per_atom": 68, "cohesive_energy_eV_per_atom": 6.09, "band_gap_eV": 0.0, "states_at_fermi_level_per_eV_per_atom": 0.45, "unenhanced_sommerfeld_coefficient_mJ_per_K2_per_mol_of_atoms": 1.05, "density_g_per_cm3": 11.1, "volume_Å3_per_atom": 12.19, "magnetic_order": "antiferromagnetic", "kind_of_order_is_decided_in_this_method": true, "net_moment_μB_per_formula_unit": 0.0, "formation_energy_with_spin_orbit_eV_per_atom": -1.209, "band_gap_with_spin_orbit_eV": 0.0, "states_at_fermi_level_with_spin_orbit_per_eV_per_atom": 0.45, "dimensions_of_bonding": 3, "is_polar": false, "nearest_neighbours_Å": {"Cr–N": 2.09, "Hf–N": 2.22}, "neighbours": {"Cr": "1 N at 2.09 Å, 4 Cr at 2.53 Å and 5 Hf (4 at 2.91 and 1 at 3.11 Å)", "Hf": "5 N (4 at 2.22 and 1 at 2.26 Å), 5 Cr (4 at 2.91 and 1 at 3.11 Å) and 8 Hf (4 at 3.13 and 4 at 3.31 Å)", "N": "1 Cr at 2.09 Å and 5 Hf (4 at 2.22 and 1 at 2.26 Å) [NCrHf₅ octahedron, angles 85 to 95°]"}, "lowest_mixture_of_other_formulas": [{"formula": "HfN", "space_group": "P6_3/mmc", "share_of_atoms": 0.667, "formation_energy_eV_per_atom": -1.918, "structure_is_from": "OQMD"}, {"formula": "Cr", "share_of_atoms": 0.333}], "energy_above_that_mixture_meV_per_atom": 68}, "structure": {"origin_choice": 2, "cell": {"a": 3.132, "c": 7.457}, "sites": [["Cr", "2c", 0.25, 0.25, 0.0814], ["Hf", "2c", 0.25, 0.25, 0.6646], ["N", "2c", 0.25, 0.25, 0.3613]], "relaxed_in": "r²SCAN", "before_relaxation": {"source": "a calculated one from the Alexandria database", "space_group": "P4/nmm", "origin_choice": 2, "cell": {"a": 3.121, "c": 7.369}, "sites": [["Cr", "2c", 0.25, 0.25, 0.0755], ["Hf", "2c", 0.25, 0.25, 0.6682], ["N", "2c", 0.25, 0.25, 0.3571]]}}, "notes_on_the_results": {"notes": ["Through its 5 N, Hf shares edges with 8 Hf, and corners with 4 Hf (Hf–N–Hf 170°). That count leaves out Cr.", "The formation energy is relative to antiferromagnetic bcc Cr, hcp Hf and N₂ molecules.", "The HfN in the mixture lies 39 meV per atom below a measured form, which is in space group Fm-3m (COD 1539063)."]}, "run_times": {"relaxation_and_ground_state": ["The learned potential PET-OMat, first guess at the structure, which DFT may not use (6 atoms): 11 s on 4 vCPUs (AMD EPYC).", "r²SCAN single point, 17 runs: from 7 s (6 atoms, 600 k-points, light settings) to 59 s (12 atoms, 300 k-points, spin-polarised, light settings) on 4 vCPUs (AMD EPYC), summing to 5.5 min.", "r²SCAN single point, 8 runs (spin-polarised): from 13 s (12 atoms, 648 k-points) to 29 s (24 atoms, 192 k-points, light settings) on 16 vCPUs (AMD EPYC), summing to 2.5 min.", "r²SCAN relaxation, 5 runs (spin-polarised): from 12 s (6 atoms, 576 k-points, 7 steps) to 30 s (12 atoms, 280 k-points, 11 steps) on 16 vCPUs (AMD EPYC), summing to 89 s.", "r²SCAN relaxation (6 atoms, 576 k-points, 7 steps): 17 s on 4 vCPUs (AMD EPYC).", "r²SCAN single point with band energies (12 atoms, 648 k-points, bands at 162 k-points, spin-polarised): 28 s on 16 vCPUs (AMD EPYC).", "r²SCAN single point with density of states (12 atoms, 162 k-points, 1,296-point k-mesh for the density of states, spin-polarised): 20 s on 16 vCPUs (AMD EPYC).", "r²SCAN+SOC single point with density of states (12 atoms, 162 k-points, 1,296-point k-mesh for the density of states): 45 s on 16 vCPUs (AMD EPYC).", "Together these used 1.9 vCPU-hours."]}}